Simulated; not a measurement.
{"material": "amorphous La₀.₇Al₀.₃O₁.₅ on InSb", "family": "amorphous insulators on silicon, germanium and other cubic channels", "design": {"channel": "InSb", "host": "La", "guest": "Al", "share": 0.3, "nitrogen": 0}, "what": "one periodic stack of amorphous La₀.₇Al₀.₃O₁.₅ and InSb(001), with two interfaces", "formula": "Al21In48La49O117Sb40", "method": "A stack is periodic, with two abrupt interfaces on InSb(001), and has no native oxide, interlayer, hydrogen or fixed charge. Both of the channel's faces end in In. The insulator has just enough extra anions to take the electrons of the faces' cut bonds. The insulator was melted and quenched between the faces by the learned potential PET-MAD, with every mass set to 25 u, under restraints that keep the channel whole, its back bonds free of anions, the anions apart and the film unpolarised. Then r²SCAN relaxed it for up to about eight steps at one k-point, with the channel's inner planes held, and lined up the two sides by the potentials at their atoms. The insulator's edges are medians over 6 cells of the glass alone, which PET-MAD quenched and r²SCAN relaxed. They are from PBE0 with 1/ε∞ of exact exchange, in one snapshot of PET-MAD's zero-point and 300 K vibrations. The channel's edges are HSE06's at r²SCAN's lattice, with the valence edge raised as spin–orbit coupling raises r²SCAN's. The code is our DFT code, but for the channel's lattice and spin–orbit shift and the glass's ε∞, which are VASP's.", "check_against_measurements": {"summary": "This method failed its check, against internal photoemission from one group on 12 channels and photoemission from seven groups on silicon. Between channels, a change in the insulator's conduction edge over the channel's valence edge was 0.68 eV off (root mean square), where 0.5 was allowed and predicting no change gives 0.70. A change of insulator was 0.69 eV off for electrons, against 0.64, and 0.87 for holes, against 0.92. Without silica, both were about twice as far off as predicting no change. Against internal photoemission, the conduction edges of insulators other than silica lay 0.5 eV too low on silicon, on average, and 0.5 eV too high on germanium. Barriers for holes were 0.7 eV too high on average, and Al₂O₃'s and HfO₂'s on silicon 0.9 to 2.3 eV too high. Nine of the alloy channels weren't compared, SiGe among them. The channel's gap, which the barrier for electrons subtracts, is unchecked, as are the density, the permittivity and the bonds.", "properties": {}}, "caveats": ["The potential feels no long-range field, and it sets where the ions near the interface end up, and so the interface's dipole. Melting eight pairs again in r²SCAN moved their mean barriers by up to 0.7 eV, and the standard errors leave that out.", "A stack has a gap if r²SCAN gives it over 0.3 eV at its one k-point. The others are averaged in, and the mean is unsound if they are the majority.", "By our own rule, a cell is partly crystallised if its cations' strongest Bragg peak is over half a perfect crystal's. Glassy ones have 0.15 to 0.4 of it, and some lie between.", "The hybrid's gaps of these glasses can miss those of real films by about 2 eV either way. Silica's is 9.9 eV against a measured 8.9 (Afanas'ev and Stesmans, 2000)."], "caution": "Some of these results are doubtful; see the notes after them.", "this_stack": {"electron_barrier_ev": 3.387, "hole_barrier_ev": 2.103, "r2scan_gap_at_one_k_point_ev": 1.124}, "mean_of_all_stacks": {"electron_barrier_ev": 3.241, "hole_barrier_ev": 2.249, "percent_with_a_gap": 100.0}, "partly_crystallised": false, "strongest_bragg_peak_of_the_cations": 0.16, "mean_atom_of_the_channel_faces": {"bonds_to_insulator_anions": 2.125, "bonds_to_insulator_cations": 0.125, "bonds_along_the_face": 0.0, "share_with_under_four_bonds": 0.0}, "largest_force_left_ev_angstrom": 0.069, "quench_ps": 14.1, "structure_from_learned_potential": {"lattice_angstrom": [[13.113, 0.0, 0.0], [0.0, 13.113, 0.0], [0.0, 0.0, 35.513]], "sites_fractional": [["In", 0.0249, 0.019, 0.4564], ["In", 0.2348, 0.221, 0.4488], ["In", 0.9915, 0.4837, 0.465], ["In", 0.2907, 0.7858, 0.4658], ["In", 0.502, 0.9778, 0.4548], ["In", 0.7994, 0.2636, 0.4807], ["In", 0.5249, 0.4981, 0.4474], ["In", 0.7216, 0.6898, 0.4546], ["Sb", 0.122, 0.3755, 0.415], ["Sb", 0.3857, 0.1151, 0.4091], ["Sb", 0.1352, 0.8682, 0.4174], ["Sb", 0.3728, 0.6262, 0.419], ["Sb", 0.651, 0.3547, 0.4137], ["Sb", 0.8735, 0.1353, 0.4192], ["Sb", 0.6344, 0.8565, 0.4123], ["Sb", 0.8853, 0.6133, 0.4144], ["In", 0.9976, 0.2508, 0.3688], ["In", 0.2464, 0.994, 0.3676], ["In", 0.0036, 0.7512, 0.3696], ["In", 0.2492, 0.5013, 0.3696], ["In", 0.5071, 0.2555, 0.3675], ["In", 0.7528, 0.0042, 0.3698], ["In", 0.494, 0.7447, 0.368], ["In", 0.7516, 0.498, 0.3677], ["Sb", 0.125, 0.125, 0.3231], ["Sb", 0.375, 0.375, 0.3231], ["Sb", 0.125, 0.625, 0.3231], ["Sb", 0.375, 0.875, 0.3231], ["Sb", 0.625, 0.125, 0.3231], ["Sb", 0.875, 0.375, 0.3231], ["Sb", 0.625, 0.625, 0.3231], ["Sb", 0.875, 0.875, 0.3231], ["In", 0.0, 0.0, 0.2769], ["In", 0.25, 0.25, 0.2769], ["In", 0.0, 0.5, 0.2769], ["In", 0.25, 0.75, 0.2769], ["In", 0.5, 0.0, 0.2769], ["In", 0.75, 0.25, 0.2769], ["In", 0.5, 0.5, 0.2769], ["In", 0.75, 0.75, 0.2769], ["Sb", 0.125, 0.375, 0.2308], ["Sb", 0.375, 0.125, 0.2308], ["Sb", 0.125, 0.875, 0.2308], ["Sb", 0.375, 0.625, 0.2308], ["Sb", 0.625, 0.375, 0.2308], ["Sb", 0.875, 0.125, 0.2308], ["Sb", 0.625, 0.875, 0.2308], ["Sb", 0.875, 0.625, 0.2308], ["In", 0.0, 0.25, 0.1846], ["In", 0.25, 0.0, 0.1846], ["In", 0.0, 0.75, 0.1846], ["In", 0.25, 0.5, 0.1846], ["In", 0.5, 0.25, 0.1846], ["In", 0.75, 0.0, 0.1846], ["In", 0.5, 0.75, 0.1846], ["In", 0.75, 0.5, 0.1846], ["Sb", 0.125, 0.125, 0.1385], ["Sb", 0.375, 0.375, 0.1385], ["Sb", 0.125, 0.625, 0.1385], ["Sb", 0.375, 0.875, 0.1385], ["Sb", 0.625, 0.125, 0.1385], ["Sb", 0.875, 0.375, 0.1385], ["Sb", 0.625, 0.625, 0.1385], ["Sb", 0.875, 0.875, 0.1385], ["In", 0.0069, 0.9942, 0.0926], ["In", 0.2548, 0.2437, 0.0916], ["In", 0.0044, 0.4972, 0.0932], ["In", 0.2509, 0.7482, 0.0938], ["In", 0.502, 0.0012, 0.0915], ["In", 0.7513, 0.2488, 0.091], ["In", 0.5083, 0.4916, 0.0928], ["In", 0.7548, 0.7454, 0.0936], ["Sb", 0.1414, 0.3861, 0.0469], ["Sb", 0.3686, 0.1115, 0.0422], ["Sb", 0.1253, 0.8631, 0.0461], ["Sb", 0.3846, 0.6291, 0.0501], ["Sb", 0.6067, 0.3496, 0.0441], ["Sb", 0.8938, 0.1241, 0.043], ["Sb", 0.6379, 0.8757, 0.0466], ["Sb", 0.8745, 0.6166, 0.0477], ["In", 0.0084, 0.2799, 0.0003], ["In", 0.2467, 0.9781, 0.9965], ["In", 0.9938, 0.7427, 0.002], ["In", 0.2884, 0.4952, 0.0014], ["In", 0.4483, 0.2505, 0.9894], ["In", 0.8023, 0.952, 0.0041], ["In", 0.518, 0.7373, 0.0044], ["In", 0.7197, 0.5051, 0.0118], ["La", 0.7717, 0.7861, 0.8224], ["O", 0.0124, 0.8969, 0.639], ["O", 0.6297, 0.5824, 0.4799], ["O", 0.2108, 0.2482, 0.6635], ["O", 0.9077, 0.8591, 0.9749], ["O", 0.1643, 0.5257, 0.6766], ["O", 0.7799, 0.5613, 0.845], ["O", 0.7608, 0.7735, 0.5002], ["La", 0.9947, 0.0046, 0.9405], ["Al", 0.6598, 0.6148, 0.9434], ["La", 0.3375, 0.4388, 0.5361], ["O", 0.6666, 0.6934, 0.7758], ["O", 0.7319, 0.7194, 0.9294], ["O", 0.2121, 0.2104, 0.8464], ["O", 0.9376, 0.7138, 0.8398], ["La", 0.5881, 0.0402, 0.7465], ["O", 0.5633, 0.5064, 0.8313], ["O", 0.1745, 0.8316, 0.8483], ["O", 0.0264, 0.6361, 0.6031], ["O", 0.247, 0.555, 0.9487], ["O", 0.9276, 0.4835, 0.9113], ["O", 0.9861, 0.7128, 0.6857], ["Al", 0.0866, 0.9258, 0.8653], ["Al", 0.5714, 0.7547, 0.7476], ["O", 0.4429, 0.8641, 0.5677], ["O", 0.7149, 0.3423, 0.8274], ["O", 0.0648, 0.1312, 0.7726], ["O", 0.5058, 0.1852, 0.5438], ["O", 0.484, 0.4135, 0.4964], ["O", 0.672, 0.2995, 0.5146], ["O", 0.7751, 0.0614, 0.7124], ["Al", 0.1153, 0.0352, 0.7434], ["O", 0.4714, 0.5388, 0.5597], ["O", 0.1698, 0.9215, 0.7588], ["O", 0.72, 0.2903, 0.6567], ["Al", 0.6286, 0.3725, 0.6344], ["O", 0.1269, 0.0435, 0.8826], ["O", 0.655, 0.8672, 0.5527], ["O", 0.4728, 0.9666, 0.9069], ["La", 0.3716, 0.2204, 0.7114], ["La", 0.5317, 0.3136, 0.8135], ["O", 0.5514, 0.1834, 0.7055], ["La", 0.8937, 0.0189, 0.6617], ["O", 0.1743, 0.694, 0.7664], ["O", 0.5759, 0.4182, 0.7565], ["La", 0.0313, 0.1647, 0.8414], ["O", 0.4538, 0.6951, 0.7374], ["Al", 0.2286, 0.1001, 0.6616], ["O", 0.3555, 0.9457, 0.8258], ["La", 0.1327, 0.6646, 0.5543], ["La", 0.7509, 0.2026, 0.9636], ["La", 0.8053, 0.0451, 0.8636], ["La", 0.2626, 0.629, 0.7142], ["O", 0.1777, 0.1263, 0.6093], ["O", 0.3206, 0.3231, 0.5825], ["La", 0.1007, 0.4588, 0.9244], ["O", 0.6413, 0.7622, 0.7045], ["La", 0.3213, 0.1164, 0.8055], ["Al", 0.9609, 0.9124, 0.5419], ["O", 0.9343, 0.1188, 0.8972], ["La", 0.7014, 0.5189, 0.7893], ["O", 0.1459, 0.108, 0.4757], ["O", 0.7715, 0.024, 0.9522], ["La", 0.6373, 0.107, 0.6547], ["O", 0.3947, 0.3965, 0.9769], ["O", 0.8073, 0.5359, 0.7314], ["O", 0.4081, 0.0506, 0.7529], ["La", 0.108, 0.8466, 0.6929], ["O", 0.8805, 0.8218, 0.7654], ["Al", 0.5615, 0.9028, 0.5854], ["O", 0.2097, 0.9662, 0.6571], ["O", 0.8741, 0.3523, 0.9823], ["O", 0.8515, 0.8529, 0.5611], ["O", 0.9913, 0.0349, 0.5614], ["O", 0.7294, 0.9625, 0.8052], ["La", 0.2751, 0.4316, 0.64], ["O", 0.506, 0.7995, 0.9512], ["O", 0.5687, 0.036, 0.5975], ["O", 0.8117, 0.8736, 0.8825], ["O", 0.2172, 0.3236, 0.7404], ["O", 0.9537, 0.3917, 0.7001], ["La", 0.5074, 0.2354, 0.4873], ["O", 0.2423, 0.3675, 0.897], ["O", 0.6602, 0.1999, 0.7762], ["Al", 0.8971, 0.439, 0.7428], ["O", 0.969, 0.4859, 0.7801], ["O", 0.5669, 0.5695, 0.9113], ["O", 0.6777, 0.4619, 0.6014], ["O", 0.0872, 0.2931, 0.9502], ["O", 0.2635, 0.5572, 0.5787], ["Al", 0.7789, 0.5525, 0.6085], ["O", 0.8908, 0.3873, 0.4942], ["La", 0.7494, 0.9574, 0.499], ["Al", 0.7483, 0.7691, 0.5492], ["O", 0.7739, 0.3179, 0.9171], ["La", 0.3961, 0.6705, 0.5989], ["La", 0.6739, 0.4372, 0.8819], ["O", 0.0365, 0.2302, 0.5347], ["O", 0.0414, 0.8592, 0.9056], ["O", 0.8227, 0.3333, 0.7601], ["Al", 0.405, 0.8674, 0.9288], ["La", 0.5026, 0.659, 0.8561], ["La", 0.415, 0.1798, 0.5969], ["La", 0.0435, 0.7947, 0.7945], ["La", 0.682, 0.1777, 0.5646], ["O", 0.7767, 0.8642, 0.6574], ["O", 0.2748, 0.7746, 0.5244], ["O", 0.1935, 0.106, 0.7118], ["O", 0.5747, 0.9592, 0.6854], ["Al", 0.1125, 0.2315, 0.6298], ["O", 0.3653, 0.096, 0.6556], ["O", 0.0663, 0.5276, 0.5145], ["La", 0.9088, 0.7658, 0.6182], ["O", 0.6187, 0.6205, 0.9905], ["La", 0.8691, 0.0117, 0.7656], ["La", 0.0784, 0.2605, 0.7205], ["O", 0.5349, 0.8719, 0.7698], ["O", 0.9986, 0.9547, 0.8279], ["La", 0.8802, 0.294, 0.6366], ["O", 0.0589, 0.3541, 0.8568], ["La", 0.2047, 0.1822, 0.9217], ["O", 0.7434, 0.5052, 0.9506], ["Al", 0.6429, 0.8511, 0.6671], ["Al", 0.7724, 0.2545, 0.7969], ["Al", 0.3491, 0.8899, 0.5347], ["O", 0.6441, 0.0468, 0.8817], ["La", 0.6203, 0.4878, 0.5366], ["O", 0.2458, 0.4136, 0.8165], ["O", 0.5967, 0.437, 0.6748], ["O", 0.3848, 0.2837, 0.7773], ["O", 0.7557, 0.6485, 0.5718], ["La", 0.9832, 0.3983, 0.5548], ["O", 0.5655, 0.268, 0.612], ["O", 0.3291, 0.5103, 0.7576], ["La", 0.5397, 0.958, 0.8369], ["O", 0.3925, 0.9011, 0.4861], ["O", 0.1417, 0.0647, 0.9667], ["La", 0.1917, 0.715, 0.9195], ["O", 0.4724, 0.1386, 0.8347], ["O", 0.354, 0.7934, 0.8912], ["O", 0.7891, 0.1133, 0.6225], ["O", 0.8585, 0.1597, 0.8117], ["La", 0.1538, 0.9356, 0.5956], ["Al", 0.1916, 0.3421, 0.8521], ["Al", 0.8442, 0.4163, 0.9402], ["O", 0.0745, 0.3481, 0.6113], ["La", 0.3977, 0.4485, 0.9126], ["O", 0.5599, 0.8271, 0.6279], ["O", 0.6076, 0.0639, 0.4852], ["La", 0.8133, 0.7047, 0.7131], ["O", 0.8172, 0.6247, 0.6478], ["La", 0.4824, 0.516, 0.71], ["La", 0.3794, 0.8995, 0.6555], ["O", 0.0556, 0.828, 0.5567], ["O", 0.608, 0.8112, 0.8601], ["O", 0.2763, 0.9972, 0.549], ["O", 0.3667, 0.1915, 0.941], ["O", 0.9341, 0.9376, 0.4943], ["O", 0.8836, 0.4642, 0.6059], ["O", 0.8672, 0.2536, 0.5733], ["La", 0.9049, 0.7345, 0.9085], ["La", 0.1933, 0.1569, 0.5367], ["O", 0.2909, 0.8089, 0.7], ["O", 0.8219, 0.1244, 0.519], ["O", 0.357, 0.7412, 0.817], ["O", 0.0065, 0.987, 0.7175], ["O", 0.3066, 0.2621, 0.4997], ["O", 0.1214, 0.5931, 0.8736], ["O", 0.3565, 0.5731, 0.8698], ["Al", 0.9319, 0.1527, 0.5486], ["Al", 0.3087, 0.836, 0.8478], ["La", 0.9982, 0.5422, 0.6583], ["La", 0.6713, 0.3129, 0.7199], ["La", 0.6564, 0.8831, 0.9218], ["Al", 0.2955, 0.3865, 0.7719], ["O", 0.5178, 0.3331, 0.8817], ["O", 0.0421, 0.6768, 0.952], ["O", 0.3875, 0.3769, 0.6852], ["O", 0.2939, 0.8744, 0.9565], ["O", 0.276, 0.8023, 0.613], ["La", 0.3506, 0.8523, 0.7619], ["O", 0.5826, 0.2069, 0.9602], ["La", 0.9577, 0.5192, 0.8421], ["O", 0.3762, 0.5854, 0.656], ["La", 0.5052, 0.1535, 0.9028], ["La", 0.2453, 0.5945, 0.8206], ["O", 0.0094, 0.1821, 0.6574]]}, "structure_after_r2scan": {"lattice_angstrom": [[13.113, 0.0, 0.0], [0.0, 13.113, 0.0], [0.0, 0.0, 35.513]], "sites_fractional": [["In", 0.0137, 0.0239, 0.4574], ["In", 0.2266, 0.2205, 0.4493], ["In", 0.9864, 0.4826, 0.4658], ["In", 0.2794, 0.7915, 0.4661], ["In", 0.4915, 0.9841, 0.4572], ["In", 0.7829, 0.2726, 0.4819], ["In", 0.5161, 0.5061, 0.448], ["In", 0.7136, 0.6974, 0.4555], ["Sb", 0.1172, 0.3762, 0.4148], ["Sb", 0.3795, 0.1176, 0.409], ["Sb", 0.1255, 0.8732, 0.4178], ["Sb", 0.3659, 0.6335, 0.4183], ["Sb", 0.6425, 0.361, 0.4146], ["Sb", 0.866, 0.141, 0.4196], ["Sb", 0.6246, 0.8626, 0.4132], ["Sb", 0.8789, 0.6157, 0.4162], ["In", 0.9947, 0.2482, 0.3689], ["In", 0.2438, 0.9922, 0.3679], ["In", 0.0001, 0.7487, 0.3703], ["In", 0.2478, 0.5005, 0.3699], ["In", 0.5059, 0.2546, 0.3677], ["In", 0.7518, 0.0033, 0.371], ["In", 0.4934, 0.7453, 0.3678], ["In", 0.7511, 0.4976, 0.3684], ["Sb", 0.125, 0.125, 0.3231], ["Sb", 0.375, 0.375, 0.3231], ["Sb", 0.125, 0.625, 0.3231], ["Sb", 0.375, 0.875, 0.3231], ["Sb", 0.625, 0.125, 0.3231], ["Sb", 0.875, 0.375, 0.3231], ["Sb", 0.625, 0.625, 0.3231], ["Sb", 0.875, 0.875, 0.3231], ["In", 0.0, 0.0, 0.2769], ["In", 0.25, 0.25, 0.2769], ["In", 0.0, 0.5, 0.2769], ["In", 0.25, 0.75, 0.2769], ["In", 0.5, 0.0, 0.2769], ["In", 0.75, 0.25, 0.2769], ["In", 0.5, 0.5, 0.2769], ["In", 0.75, 0.75, 0.2769], ["Sb", 0.125, 0.375, 0.2308], ["Sb", 0.375, 0.125, 0.2308], ["Sb", 0.125, 0.875, 0.2308], ["Sb", 0.375, 0.625, 0.2308], ["Sb", 0.625, 0.375, 0.2308], ["Sb", 0.875, 0.125, 0.2308], ["Sb", 0.625, 0.875, 0.2308], ["Sb", 0.875, 0.625, 0.2308], ["In", 0.0, 0.25, 0.1846], ["In", 0.25, 0.0, 0.1846], ["In", 0.0, 0.75, 0.1846], ["In", 0.25, 0.5, 0.1846], ["In", 0.5, 0.25, 0.1846], ["In", 0.75, 0.0, 0.1846], ["In", 0.5, 0.75, 0.1846], ["In", 0.75, 0.5, 0.1846], ["Sb", 0.125, 0.125, 0.1385], ["Sb", 0.375, 0.375, 0.1385], ["Sb", 0.125, 0.625, 0.1385], ["Sb", 0.375, 0.875, 0.1385], ["Sb", 0.625, 0.125, 0.1385], ["Sb", 0.875, 0.375, 0.1385], ["Sb", 0.625, 0.625, 0.1385], ["Sb", 0.875, 0.875, 0.1385], ["In", 0.0028, 0.9991, 0.0918], ["In", 0.2533, 0.2455, 0.0917], ["In", 0.0003, 0.501, 0.0928], ["In", 0.2486, 0.7508, 0.0939], ["In", 0.498, 0.0054, 0.0916], ["In", 0.7491, 0.2505, 0.0904], ["In", 0.504, 0.496, 0.0926], ["In", 0.7533, 0.7463, 0.0933], ["Sb", 0.1343, 0.3837, 0.0478], ["Sb", 0.3715, 0.1216, 0.0428], ["Sb", 0.1244, 0.8678, 0.0474], ["Sb", 0.3777, 0.63, 0.0497], ["Sb", 0.6031, 0.3542, 0.0455], ["Sb", 0.8859, 0.1299, 0.0434], ["Sb", 0.6298, 0.8757, 0.0489], ["Sb", 0.8722, 0.6193, 0.0462], ["In", 0.9979, 0.2826, 0.9999], ["In", 0.2407, 0.9938, 0.9993], ["In", 0.9955, 0.7486, 0.0015], ["In", 0.2805, 0.4899, 0.0027], ["In", 0.4567, 0.2569, 0.9879], ["In", 0.7911, 0.9559, 0.007], ["In", 0.51, 0.743, 0.0047], ["In", 0.7125, 0.5088, 0.0119], ["La", 0.7561, 0.7847, 0.8212], ["O", 0.9928, 0.9066, 0.6392], ["O", 0.6204, 0.5902, 0.4801], ["O", 0.1908, 0.2556, 0.6637], ["O", 0.9064, 0.8696, 0.9818], ["O", 0.1435, 0.5327, 0.6775], ["O", 0.7663, 0.5672, 0.8426], ["O", 0.7473, 0.7807, 0.5012], ["La", 0.984, 0.0094, 0.9439], ["Al", 0.6496, 0.6211, 0.9448], ["La", 0.3198, 0.4464, 0.5363], ["O", 0.6453, 0.6993, 0.7758], ["O", 0.7268, 0.7226, 0.9319], ["O", 0.1932, 0.2146, 0.8476], ["O", 0.9279, 0.7152, 0.8387], ["La", 0.5644, 0.0469, 0.7462], ["O", 0.5411, 0.517, 0.833], ["O", 0.1607, 0.846, 0.8504], ["O", 0.0085, 0.6422, 0.6025], ["O", 0.2362, 0.5496, 0.951], ["O", 0.9161, 0.5067, 0.9119], ["O", 0.9694, 0.7227, 0.6855], ["Al", 0.0714, 0.9363, 0.8684], ["Al", 0.5511, 0.7611, 0.7476], ["O", 0.4252, 0.8658, 0.5676], ["O", 0.6936, 0.3509, 0.827], ["O", 0.0535, 0.1442, 0.775], ["O", 0.4875, 0.1945, 0.5444], ["O", 0.4674, 0.424, 0.4959], ["O", 0.6558, 0.3106, 0.5157], ["O", 0.7533, 0.0717, 0.7111], ["Al", 0.0969, 0.0479, 0.7444], ["O", 0.4544, 0.5446, 0.5611], ["O", 0.1487, 0.9335, 0.7605], ["O", 0.7005, 0.2969, 0.6572], ["Al", 0.6114, 0.3812, 0.6349], ["O", 0.1037, 0.0554, 0.8877], ["O", 0.6363, 0.8732, 0.5533], ["O", 0.472, 0.9733, 0.9075], ["La", 0.3486, 0.2281, 0.7115], ["La", 0.5122, 0.3207, 0.814], ["O", 0.5289, 0.1883, 0.7056], ["La", 0.8746, 0.0287, 0.6603], ["O", 0.1577, 0.7033, 0.7693], ["O", 0.5535, 0.4253, 0.7564], ["La", 0.015, 0.1745, 0.8417], ["O", 0.4332, 0.7022, 0.7379], ["Al", 0.2083, 0.1089, 0.6616], ["O", 0.3429, 0.9557, 0.8275], ["La", 0.115, 0.6713, 0.5544], ["La", 0.7627, 0.1984, 0.9493], ["La", 0.802, 0.0384, 0.861], ["La", 0.2413, 0.638, 0.7145], ["O", 0.1596, 0.1351, 0.6094], ["O", 0.2943, 0.3268, 0.581], ["La", 0.0864, 0.4608, 0.9239], ["O", 0.6215, 0.7681, 0.7047], ["La", 0.305, 0.1225, 0.8062], ["Al", 0.944, 0.9204, 0.5424], ["O", 0.8995, 0.1285, 0.9054], ["La", 0.6792, 0.5249, 0.788], ["O", 0.1349, 0.1122, 0.4765], ["O", 0.7604, 0.0141, 0.9545], ["La", 0.6167, 0.1118, 0.6547], ["O", 0.3935, 0.4013, 0.9782], ["O", 0.8078, 0.5535, 0.7369], ["O", 0.3857, 0.0539, 0.7531], ["La", 0.0876, 0.8593, 0.6936], ["O", 0.866, 0.8321, 0.7654], ["Al", 0.5416, 0.9078, 0.5858], ["O", 0.1894, 0.9754, 0.6575], ["O", 0.8689, 0.3571, 0.9784], ["O", 0.8323, 0.8649, 0.5613], ["O", 0.9734, 0.043, 0.5617], ["O", 0.7113, 0.9655, 0.805], ["La", 0.2527, 0.4405, 0.6397], ["O", 0.4981, 0.804, 0.9518], ["O", 0.5461, 0.0406, 0.5982], ["O", 0.7983, 0.8684, 0.8806], ["O", 0.1992, 0.334, 0.7404], ["O", 0.9305, 0.3965, 0.6998], ["La", 0.4906, 0.2446, 0.4882], ["O", 0.2335, 0.3688, 0.8981], ["O", 0.6411, 0.2036, 0.7771], ["Al", 0.8817, 0.4422, 0.744], ["O", 0.9668, 0.4602, 0.7809], ["O", 0.5544, 0.5792, 0.9132], ["O", 0.6608, 0.4704, 0.602], ["O", 0.0809, 0.2972, 0.9514], ["O", 0.2465, 0.5662, 0.5786], ["Al", 0.7617, 0.5609, 0.609], ["O", 0.8791, 0.3934, 0.4942], ["La", 0.7344, 0.9646, 0.501], ["Al", 0.731, 0.7773, 0.55], ["O", 0.774, 0.3357, 0.9108], ["La", 0.3782, 0.6796, 0.5995], ["La", 0.6588, 0.448, 0.8812], ["O", 0.0237, 0.2379, 0.5357], ["O", 0.0212, 0.8686, 0.9071], ["O", 0.7951, 0.345, 0.76], ["Al", 0.3996, 0.8795, 0.9304], ["La", 0.4847, 0.6697, 0.8583], ["La", 0.3978, 0.1902, 0.5985], ["La", 0.0302, 0.8092, 0.7959], ["La", 0.6643, 0.1855, 0.565], ["O", 0.757, 0.8722, 0.6583], ["O", 0.2566, 0.7829, 0.524], ["O", 0.1754, 0.1152, 0.7122], ["O", 0.5538, 0.9642, 0.6855], ["Al", 0.0935, 0.2404, 0.6296], ["O", 0.3453, 0.1029, 0.6559], ["O", 0.0603, 0.528, 0.5149], ["La", 0.8919, 0.7736, 0.6183], ["O", 0.6114, 0.626, 0.9925], ["La", 0.8444, 0.0218, 0.7635], ["La", 0.0595, 0.2717, 0.7209], ["O", 0.5162, 0.8783, 0.7699], ["O", 0.9832, 0.9701, 0.8319], ["La", 0.8606, 0.3025, 0.6371], ["O", 0.0473, 0.3626, 0.8607], ["La", 0.1989, 0.1874, 0.9237], ["O", 0.7305, 0.5095, 0.9517], ["Al", 0.6231, 0.8564, 0.6672], ["Al", 0.7517, 0.2621, 0.797], ["Al", 0.3321, 0.8969, 0.5352], ["O", 0.6439, 0.0585, 0.8825], ["La", 0.603, 0.4958, 0.5376], ["O", 0.2339, 0.4197, 0.8184], ["O", 0.5823, 0.4481, 0.6752], ["O", 0.3647, 0.2896, 0.7777], ["O", 0.7396, 0.6574, 0.5728], ["La", 0.9677, 0.4064, 0.5561], ["O", 0.548, 0.2779, 0.6121], ["O", 0.3088, 0.518, 0.7585], ["La", 0.5314, 0.9663, 0.8369], ["O", 0.3789, 0.9071, 0.4867], ["O", 0.1299, 0.0773, 0.9715], ["La", 0.1944, 0.7031, 0.9164], ["O", 0.4577, 0.146, 0.8357], ["O", 0.3411, 0.8091, 0.8935], ["O", 0.7678, 0.1215, 0.6213], ["O", 0.8418, 0.17, 0.8116], ["La", 0.1365, 0.9435, 0.5958], ["Al", 0.1793, 0.3468, 0.8535], ["Al", 0.8348, 0.4292, 0.9384], ["O", 0.0567, 0.3589, 0.6127], ["La", 0.3859, 0.4556, 0.9133], ["O", 0.5399, 0.8314, 0.6282], ["O", 0.5947, 0.0715, 0.4877], ["La", 0.7974, 0.7173, 0.7132], ["O", 0.7999, 0.6324, 0.6485], ["La", 0.4614, 0.5233, 0.7087], ["La", 0.3601, 0.9097, 0.6565], ["O", 0.0367, 0.8347, 0.5576], ["O", 0.5932, 0.8156, 0.8597], ["O", 0.2615, 0.0052, 0.5497], ["O", 0.3633, 0.192, 0.9441], ["O", 0.9199, 0.9447, 0.4945], ["O", 0.8652, 0.4719, 0.6063], ["O", 0.8524, 0.2622, 0.573], ["La", 0.8991, 0.7315, 0.907], ["La", 0.1817, 0.1673, 0.538], ["O", 0.2689, 0.8186, 0.7013], ["O", 0.808, 0.1348, 0.5183], ["O", 0.3409, 0.7506, 0.8195], ["O", 0.9866, 0.0035, 0.7185], ["O", 0.2967, 0.2683, 0.4992], ["O", 0.1085, 0.5966, 0.8727], ["O", 0.3303, 0.5947, 0.8775], ["Al", 0.9173, 0.1617, 0.5485], ["Al", 0.2949, 0.8479, 0.8497], ["La", 0.9784, 0.5498, 0.6591], ["La", 0.6477, 0.3164, 0.72], ["La", 0.6499, 0.8859, 0.9213], ["Al", 0.2768, 0.3936, 0.7726], ["O", 0.5036, 0.3409, 0.8828], ["O", 0.0409, 0.6824, 0.952], ["O", 0.3692, 0.3829, 0.683], ["O", 0.2972, 0.895, 0.9609], ["O", 0.2573, 0.8118, 0.613], ["La", 0.3317, 0.8616, 0.7629], ["O", 0.5904, 0.2165, 0.958], ["La", 0.9446, 0.5219, 0.8397], ["O", 0.3539, 0.5946, 0.6567], ["La", 0.5004, 0.1597, 0.903], ["La", 0.2335, 0.6021, 0.8196], ["O", 0.9899, 0.1896, 0.6566]]}, "definitions": "The barrier for holes is the channel's valence edge less the insulator's, and that for electrons is the insulator's conduction edge less the channel's. By our own rule, the glass's valence edge passes over one filled level for every 20 anions, which in oxides usually puts it 0.2 to 0.7 eV under the highest, and with nitrogen can put it further. Its conduction edge passes over up to as many empty levels that are spread over fewer than ten atoms.", "notes_on_the_results": {"caveats": ["The channel has next to no gap in this calculation, and any that the real one has would lower the barrier for electrons."]}, "run_times": ["r²SCAN and HSE06 on the channel's crystal in our DFT code (8 atoms): 59 s on 16 vCPUs (AMD EPYC).", "melt, quench and vibrations of the glass with PET-MAD, 6 runs (100 atoms): 1,392 to 1,941 s each on 4 vCPUs (AMD EPYC).", "r²SCAN relaxation of the glass in our DFT code, 6 runs (100 atoms): 110 to 1,092 s each on 16 vCPUs (AMD EPYC, Intel Xeon).", "levels of the glass in our DFT code, once with HSE06 and twice with dielectric-dependent PBE0, 6 runs (100 atoms): 223 to 820 s each on 16 vCPUs (AMD EPYC, Intel Xeon).", "melt and quench of the insulator on the channel with PET-MAD, 10 runs (275 atoms): 590 to 1,672 s each on 16 vCPUs (AMD EPYC, Intel Xeon).", "r²SCAN relaxation of the stack in our DFT code, 10 runs (275 atoms): 426 to 1,100 s each on 16 vCPUs (AMD EPYC)."]}